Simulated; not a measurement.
{"conductor": "Pt (fcc)", "space_group": "Fm-3m (225)", "shape": "a free-standing (111) film", "atoms_in_the_bare_cut's_repeat": "Pt3", "cover_on_the_upper_face": "H", "nominal_thickness_nm_at_PBEsol's_lattice": 0.68, "series": ["The (111) films of Pt (fcc), with H on the upper face", "Covers on the 0.68 nm (111) film of Pt (fcc)"], "about": "The ballistic conductance counts the channels that are open along the current, with the atoms at rest. It's the most that this perfect periodic structure could pass, with ideal contacts, and isn't a resistivity: a real line conducts far less once it's longer than a mean free path, and roughness can scatter its surface's states most.", "method": "Plane-wave PAW DFT in VASP, in PBEsol, r²SCAN, RPBE and PBEsol+SOC, at 450 eV, with the datasets H and Pt, about 13 Å of vacuum and no dipole correction. The structure is PBEsol's, and in r²SCAN and RPBE it's scaled evenly to that method's own bulk volume, without being relaxed again. PBEsol+SOC adds spin–orbit coupling to PBEsol's converged potential, without further self-consistency. The self-consistent run, which gives the work function, has a Gaussian smearing of 0.06 eV, and k-points that span 60 Å or more. In its fixed potential we took the bands and their slopes at 1530 k-points in PBEsol, on a mesh that is 3 times as fine near the Fermi level. Our own script then continued each level linearly across its cell of that mesh, found the chemical potential at 300 K, and averaged the number of open channels over the electrons' energies. The bulk's values are calculated likewise, along the same direction. The nominal thickness is that of a layer that holds the conductor's atoms at the bulk's mean volume for an atom. The adsorption energy is over the bare film and half of a molecule of H2, at 0 K and with no zero-point energy, so a negative one binds. 1 fΩ m² is 10⁻¹⁵ Ω m², and one quantum is 77.5 µS.", "structure_found_by": "It's a flat cut through the crystal. It keeps PBEsol's bulk lattice along its plane, in the shortest repeat. PBEsol relaxed all its atoms, both as cut and from a shaken start with no symmetry. The shaken one ended no lower, to within 4 meV, so PBEsol then relaxed the other. Longer repeats and other packings weren't searched, so it needn't be the lowest form, and a real film might reconstruct or break up. One H atom in each 2 of those repeats was then set on the upper face at 6 places in turn, and the whole film was shaken and relaxed in PBEsol. Those ended up to 0.02 eV apart, and PBEsol relaxed the lowest, in any symmetry that it nearly had and that cost it no energy. Other coverages, other orders and starts beneath the face weren't tried. The cover has one atom in every 2 repeats of the bare film, or 7.5 per nm². It's perfectly ordered, so it changes the bands but scatters nothing. Its atoms lie 2.8 Å apart, in rows that are 4.8 Å apart and run at 60° to [10-1] and 30° to [1-21]. PBEsol's relaxation has 0.1 eV of smearing, and k-points that span 40 Å or more. With those it also tried a start with parallel moments and one with mixed signs. No moment of 0.1 μB stayed that lowers the cell by 3 meV, so the final runs start with no spin.", "tests": "Our sums gave free electrons' exact conductance within 1% in one, two and three dimensions, but they can miscount at a node or a small gap, usually upwards, unless the mesh there is very fine. Several metals' bulk conductances are within about 1% of those that a second code, our DFT code, gave by another method, and CoSi's and CuAl2's within 3%. A finer mesh moved most tested bulks' by at most about 1%. In seven films, of Cu, Ru, Mo, NiAl, MoP, CoSi and NbAs, a cutoff of 600 eV, 5 Å more vacuum, denser k-points or a finer mesh for the bands moved r²SCAN's conductance by at most 1.1%, its excess energy by 0.4% and its work function by 0.03 eV (0.7%). ", "lab_check": "The conductance hasn't been checked against measurements. The work functions missed our check, on 24 clean faces of ten elements, in films of 1.5 nm or more, against Derry, Kern and Worth's recommended values (as arXiv:1902.07811 quotes them). On average r²SCAN's were 0.28 eV (5.9%) off, PBEsol's 0.20 eV (4.2%) and RPBE's 0.41 eV (8.7%), mostly too low, where our mark was 5%. Their changes between faces were 38 to 43% off, against a mark of 35%, though about 89% had the right sign.", "results": {"PBEsol": {"ballistic_conductance_along": {"[10-1]": {"in_quanta_of_2e2_over_h_per_nm_of_width": 13.2, "per_area_of_the_cross_section_per_fOhm_m2": 1.51, "the_bulk's_per_fOhm_m2": 2.14, "over_the_bulk's": 0.704, "over_the_bare_film's": 0.787, "quanta_with_the_chemical_potential_shifted_by_eV": {"-0.2": 12.9, "-0.1": 13.3, "+0.1": 12.9, "+0.2": 11.9}, "conductivity_over_the_bulk's_if_all_states_had_one_lifetime": 0.543}, "[1-21]": {"in_quanta_of_2e2_over_h_per_nm_of_width": 13.8, "per_area_of_the_cross_section_per_fOhm_m2": 1.57, "the_bulk's_per_fOhm_m2": 2.17, "over_the_bulk's": 0.726, "over_the_bare_film's": 0.869, "quanta_with_the_chemical_potential_shifted_by_eV": {"-0.2": 14.0, "-0.1": 13.9, "+0.1": 13.6, "+0.2": 12.5}, "conductivity_over_the_bulk's_if_all_states_had_one_lifetime": 0.63}}, "density_of_states_at_the_chemical_potential_per_eV_and_atom_of_the_conductor": 1.81, "the_bulk's_density_of_states": 2.0, "mean_of_the_two_faces'_work_functions_eV": 5.79, "adsorption_energy_eV_per_atom": -0.68}, "r²SCAN": {"lengths_scaled_by": 1.0068, "ballistic_conductance_along": {"[10-1]": {"in_quanta_of_2e2_over_h_per_nm_of_width": 12.4, "per_area_of_the_cross_section_per_fOhm_m2": 1.41, "the_bulk's_per_fOhm_m2": 2.03, "over_the_bulk's": 0.694, "over_the_bare_film's": 0.782, "quanta_with_the_chemical_potential_shifted_by_eV": {"-0.2": 12.6, "-0.1": 12.8, "+0.1": 12.5, "+0.2": 11.7}, "conductivity_over_the_bulk's_if_all_states_had_one_lifetime": 0.549}, "[1-21]": {"in_quanta_of_2e2_over_h_per_nm_of_width": 13.2, "per_area_of_the_cross_section_per_fOhm_m2": 1.49, "the_bulk's_per_fOhm_m2": 2.06, "over_the_bulk's": 0.724, "over_the_bare_film's": 0.872, "quanta_with_the_chemical_potential_shifted_by_eV": {"-0.2": 13.6, "-0.1": 13.1, "+0.1": 13.3, "+0.2": 12.5}, "conductivity_over_the_bulk's_if_all_states_had_one_lifetime": 0.651}}, "density_of_states_at_the_chemical_potential_per_eV_and_atom_of_the_conductor": 1.48, "the_bulk's_density_of_states": 1.97, "mean_of_the_two_faces'_work_functions_eV": 5.76, "adsorption_energy_eV_per_atom": -0.55}, "RPBE": {"lengths_scaled_by": 1.0189, "ballistic_conductance_along": {"[10-1]": {"in_quanta_of_2e2_over_h_per_nm_of_width": 12.6, "per_area_of_the_cross_section_per_fOhm_m2": 1.41, "the_bulk's_per_fOhm_m2": 2.01, "over_the_bulk's": 0.703, "over_the_bare_film's": 0.781, "quanta_with_the_chemical_potential_shifted_by_eV": {"-0.2": 12.7, "-0.1": 12.8, "+0.1": 12.4, "+0.2": 10.8}, "conductivity_over_the_bulk's_if_all_states_had_one_lifetime": 0.528}, "[1-21]": {"in_quanta_of_2e2_over_h_per_nm_of_width": 13.3, "per_area_of_the_cross_section_per_fOhm_m2": 1.49, "the_bulk's_per_fOhm_m2": 2.04, "over_the_bulk's": 0.728, "over_the_bare_film's": 0.866, "quanta_with_the_chemical_potential_shifted_by_eV": {"-0.2": 13.6, "-0.1": 13.4, "+0.1": 13.1, "+0.2": 11.6}, "conductivity_over_the_bulk's_if_all_states_had_one_lifetime": 0.624}}, "density_of_states_at_the_chemical_potential_per_eV_and_atom_of_the_conductor": 1.87, "the_bulk's_density_of_states": 2.21, "mean_of_the_two_faces'_work_functions_eV": 5.55, "adsorption_energy_eV_per_atom": -0.34}, "PBEsol+SOC": {"ballistic_conductance_along": {"[10-1]": {"in_quanta_of_2e2_over_h_per_nm_of_width": 11.3, "per_area_of_the_cross_section_per_fOhm_m2": 1.29, "the_bulk's_per_fOhm_m2": 1.76, "over_the_bulk's": 0.731, "over_the_bare_film's": 0.805, "quanta_with_the_chemical_potential_shifted_by_eV": {"-0.2": 10.6, "-0.1": 11.0, "+0.1": 11.5, "+0.2": 9.57}, "conductivity_over_the_bulk's_if_all_states_had_one_lifetime": 0.575}, "[1-21]": {"in_quanta_of_2e2_over_h_per_nm_of_width": 12.2, "per_area_of_the_cross_section_per_fOhm_m2": 1.39, "the_bulk's_per_fOhm_m2": 1.77, "over_the_bulk's": 0.783, "over_the_bare_film's": 0.892, "quanta_with_the_chemical_potential_shifted_by_eV": {"-0.2": 11.7, "-0.1": 11.7, "+0.1": 12.3, "+0.2": 10.4}, "conductivity_over_the_bulk's_if_all_states_had_one_lifetime": 0.68}}, "density_of_states_at_the_chemical_potential_per_eV_and_atom_of_the_conductor": 1.55, "the_bulk's_density_of_states": 1.74}}, "agreement_on_the_conductance_per_area": {"[10-1]": {"range_across_methods_as_percent_of_their_mean": 15, "it_is": "below the bulk's in every method"}, "[1-21]": {"range_across_methods_as_percent_of_their_mean": 12, "it_is": "below the bulk's in every method"}}, "inside_the_film": {"about": "In PBEsol. The shares of the conductance along [10-1] weigh each state by its projections on the atoms' spheres, which favour d orbitals.", "layers": 3, "spacings_of_the_top_layers_in_the_bulk_and_here_A": [[2.262, 2.307], [2.262, 2.285]], "the_cover": {"atoms_per_nm2": 7.5, "height_over_the_conductor's_highest_atom_A": 1.09, "bonds_within_1.25_times_its_shortest_A": {"Pt": [1.76, 1.76]}, "percent_of_the_conductance": 0.2}, "percent_of_the_conductance_by_layer_from_the_top": [["Pt2", 26.3], ["Pt2", 40.0], ["Pt2", 33.5]]}, "structure_in_PBEsol": {"repeat_A": [[4.1548, 2.3988, 0.0], [-1.3849, 2.3988, 0.0]], "currents'_directions": {"[10-1]": [1.0, 0.0, 0.0], "[1-21]": [0.0, -1.0, 0.0]}, "atoms_A": [["Pt", 2.733, 1.661, 7.464], ["Pt", 1.398, 0.89, 9.744], ["Pt", 0.034, 0.103, 11.943], ["Pt", 4.133, 4.068, 7.413], ["Pt", 2.776, 3.285, 9.703], ["Pt", 1.412, 2.497, 12.117], ["H", 2.196, 1.351, 13.203]]}, "run_times": ["PBEsol relaxation of a bulk crystal, in VASP, 2 runs (1 atoms): 8 to 11 s each on 16 vCPUs (AMD EPYC).", "PBEsol bands of a bulk crystal, in VASP (1 atoms): 111 s on 16 vCPUs (AMD EPYC).", "r²SCAN relaxation of a bulk crystal, in VASP, 2 runs (1 atoms): 14 to 28 s each on 16 vCPUs (AMD EPYC).", "r²SCAN bands of a bulk crystal, in VASP (1 atoms): 319 s on 16 vCPUs (AMD EPYC).", "RPBE relaxation of a bulk crystal, in VASP, 2 runs (1 atoms): 6 to 22 s each on 16 vCPUs (AMD EPYC).", "RPBE bands of a bulk crystal, in VASP (1 atoms): 39 s on 16 vCPUs (AMD EPYC).", "PBEsol bands with spin–orbit coupling of a bulk crystal, in VASP (1 atoms): 564 s on 16 vCPUs (AMD EPYC).", "PBEsol relaxation of a film, in VASP, 11 runs (3 to 7 atoms): 10 to 540 s each on 16 vCPUs (AMD EPYC, Intel Xeon).", "PBEsol single point of a film, in VASP, 5 runs (3 to 7 atoms): 21 to 127 s each on 16 vCPUs (AMD EPYC, Intel Xeon).", "PBEsol bands of a film, in VASP, 2 runs (3 to 7 atoms): 413 to 1,678 s each on 16 vCPUs (AMD EPYC, Intel Xeon).", "PBEsol single point of a bulk crystal, in VASP (1 atoms): 41 s on 16 vCPUs (AMD EPYC).", "r²SCAN bands of a film, in VASP, 2 runs (3 to 7 atoms): 404 to 3,496 s each on 16 vCPUs (AMD EPYC).", "r²SCAN single point of a bulk crystal, in VASP (1 atoms): 48 s on 16 vCPUs (AMD EPYC).", "RPBE bands of a film, in VASP, 2 runs (3 to 7 atoms): 185 to 1,264 s each on 16 vCPUs (AMD EPYC, Intel Xeon).", "RPBE single point of a bulk crystal, in VASP (1 atoms): 27 s on 16 vCPUs (Intel Xeon).", "PBEsol bands with spin–orbit coupling of a film, in VASP, 2 runs (3 to 7 atoms): 829 to 5,634 s each on 16 vCPUs (AMD EPYC, Intel Xeon).", "PBEsol relaxation of a molecule, in VASP, 2 runs (2 atoms): 6 to 11 s each on 16 vCPUs (AMD EPYC, Intel Xeon).", "PBEsol single point of a molecule, in VASP (2 atoms): 7 s on 16 vCPUs (AMD EPYC).", "r²SCAN single point of a film, in VASP (3 atoms): 95 s on 16 vCPUs (Intel Xeon).", "r²SCAN relaxation of a molecule, in VASP, 2 runs (2 atoms): 26 to 31 s each on 16 vCPUs (AMD EPYC).", "r²SCAN single point of a molecule, in VASP (2 atoms): 12 s on 16 vCPUs (AMD EPYC).", "RPBE single point of a film, in VASP (3 atoms): 23 s on 16 vCPUs (Intel Xeon).", "RPBE relaxation of a molecule, in VASP, 2 runs (2 atoms): 6 to 25 s each on 16 vCPUs (AMD EPYC).", "RPBE single point of a molecule, in VASP (2 atoms): 8 s on 16 vCPUs (AMD EPYC)."]}